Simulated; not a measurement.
{"formula": "ZrMn5Al", "space_group": "Pnma", "property": "orbital make-up of the electronic states", "method": {"name": "r²SCAN, with Löwdin's projections of the states", "program": "our DFT code", "known_error": "In our tests on 61 crystals, our DFT code and VASP agreed within 0.05 eV on a centre and 1 point on a share nine times in ten, but another choice of orbitals often changes a share by 10 to 60% of itself, and typically moves a centre by 0.1 eV, or by 0.3 for an early metal's d and 0.7 for a metal's p."}, "notes": ["Our DFT code projects the states on free atoms' orbitals, made orthogonal by Löwdin's method, and our own script averages over energy, so counts and shares are approximate.", "A shell's centre is the mean energy of the middle 80% of its filled states, over all its element's atoms, and its marks are the means around their 10% and 90% points. Its count includes its share of the bonds, so a formally empty shell has one too.", "Energies are from the Fermi level, and states are counted down to −12 eV, or −17 for Zr 4d and Al 3p. A shell may have gaps between its marks, so its centre is a mean and needn't be a level. Weight in a distant band can pull a mark far out, and the centre too.", "Densities of states are of both spins, and are converged to about 5%, except beside narrow peaks and in dips. Those at the Fermi level are averaged over about 0.1 eV, so beside a steep edge they take in its tail.", "The rest of the states lies in shells that aren't named, such as most elements' outer s, or in no orbital, as between the atoms. Most metals' empty p shells aren't projected on, so their neighbours' counts and shares take in part of that weight.", "The remaining notes are on the crystal's structure and ground state.", "A non-collinear magnetic order, of which none was calculated, may be lower.", "r²SCAN can give a metal moments that are too large, or that the real one lacks, and can choose the wrong order.", "r²SCAN's large moments on Mn made several metals' volumes over 5% too large in our tests."], "caution": "The crystal's structure or ground state is in some doubt; see the notes after the results.", "structure": {"cell": {"a": 8.005, "b": 5.003, "c": 10.467}, "sites": [["Zr", "4c", 0.2377, 0.25, 0.076], ["Mn", "4c", 0.0949, 0.25, 0.5145], ["Mn", "4c", 0.1931, 0.25, 0.7549], ["Mn", "4c", 0.4492, 0.25, 0.5915], ["Mn", "8d", 0.0628, 0.0046, 0.3157], ["Al", "4c", 0.3665, 0.25, 0.3511]], "relaxed_in": "r²SCAN", "starting_structure": "a calculated one from the Alexandria database"}, "values": {"filled_shells": {"Zr 4d": {"electrons_per_atom": 3.3, "centre_eV": -2.0, "lower_mark_eV": -4.7, "upper_mark_eV": -0.3}, "Mn 3d": {"electrons_per_atom": 5.7, "centre_eV": -2.87, "lower_mark_eV": -4.3, "upper_mark_eV": -0.8}, "Al 3p": {"electrons_per_atom": 2.8, "centre_eV": -3.06, "lower_mark_eV": -5.4, "upper_mark_eV": -0.9}}, "states_at_the_fermi_level_per_eV_per_atom": 0.53, "mean_states_per_eV_per_atom_in_ranges_from_the_fermi_level": {"−1.5 to 0 eV": 0.8, "−0.3 to 0 eV": 0.76, "0 to 0.3 eV": 0.62, "0 to 1.5 eV": 1.02}, "shares_at_the_fermi_level_percent": {"Mn 3d": 64, "Zr 4d": 19, "Al 3p": 4, "the rest": 14}, "states_at_the_fermi_level_per_eV_per_atom_of_its_element": {"Zr 4d": 0.69, "Mn 3d": 0.47, "Al 3p": 0.16}}, "ground_state": {"method": "r²SCAN", "program": "our DFT code", "energy_above_hull_meV_per_atom": 83, "magnetic_order": "ferrimagnetic"}, "notes_on_the_results": {"notes": ["Within 1.5 eV of the Fermi level the density of states, per eV and atom and averaged over about 0.1 eV, is highest (1.42) at +0.80 eV. Within 1.5 eV of the Fermi level it is lowest (0.52) at +0.05 eV.", "The remaining notes are on the crystal's structure and ground state.", "Against the structure on which the magnetic orders were first compared, the lowest one's relaxation strains the crystal by up to 1.5% and shifts atoms by up to 0.15 Å."]}, "run_times": {"this_property": ["Our DFT code, r²SCAN single point with density of states (28 atoms, 140 k-points, 728-point k-mesh for the density of states, spin-polarised): 10 min on 16 vCPUs (Intel Xeon)."]}}